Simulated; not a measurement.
{"series": "A free film of HfO2 with faces that come from the fluorite cube's {111}, 5 layers of cations thick, at its crystal's own lattice, with 1 × (HCl taken up) on each face of the cell", "what_changes": "the phase and its face", "about": "These values are gathered from the members' own records, and the series may have further members that aren't given here. A pair of members is compared in the methods that have both. The methods disagree on it if two put it in opposite orders, each by more than any stated margin, and it's otherwise too close to tell if one is within that margin. Signs are counted likewise. A percentage is null where the mean size is within the margin. Agreement between methods doesn't show that they're right.", "quantities": [{"quantity": "the mean surface energy of its two faces, against free HCl at 0 K, in J/m²", "methods_and_checks": ["Single points, in VASP unless another code is named, on r²SCAN+rVV10 structures that the learned potential PET-MAD searched, at 0 K with static nuclei. One-shot HSE06 is HSE06's energy and levels on r²SCAN+rVV10's orbitals, without self-consistency. It hasn't been checked against measurements. A search with twice the effort, from another seed, found a lower form, by over 0.02 J/m², in 3 of 34 films with an ending or moved ions that keep their phase. The largest gain was 0.09 J/m², or 8% of their mean surface energy. The records give the forms so found, but a film with no such start may have missed as much."], "members": [{"member": "monoclinic (P2₁/c), (-111)", "r²SCAN+rVV10": 0.682, "r²SCAN": 0.525, "PBEsol": 0.479, "LDA": 0.561, "one-shot HSE06": 0.46}, {"member": "monoclinic (P2₁/c), (111)", "r²SCAN+rVV10": 1.033, "r²SCAN": 0.847, "PBEsol": 0.787, "LDA": 0.912, "one-shot HSE06": 0.756}, {"member": "polar orthorhombic (Pca2₁), (111)", "note": "Its faces have over 11 μC/cm² of uncancelled charge."}, {"member": "tetragonal (P4₂/nmc), (101)", "note": "The bare film that its change counts from is only metastable, 0.09 J/m² over one that has left the phase, in r²SCAN+rVV10.", "r²SCAN+rVV10": 0.77, "r²SCAN": 0.579, "PBEsol": 0.538, "LDA": 0.662, "one-shot HSE06": 0.495}], "agreement": {"margin": 0.02, "all methods": {"on_each_member's_sign": {"agree": 3, "disagree": 0}, "on_each_pair's_order": {"agree": 3, "disagree": 0}}, "r²SCAN against r²SCAN+rVV10": {"on_each_member's_sign": {"agree": 3, "disagree": 0}, "on_each_pair's_order": {"agree": 3, "disagree": 0}, "mean_difference": -0.178, "mean_absolute_difference_as_percent_of_the_mean_size": 21.5, "mean_absolute_difference_in_changes_between_members_as_percent_of_their_mean_size": 9.7}, "PBEsol against r²SCAN+rVV10": {"on_each_member's_sign": {"agree": 3, "disagree": 0}, "on_each_pair's_order": {"agree": 3, "disagree": 0}, "mean_difference": -0.227, "mean_absolute_difference_as_percent_of_the_mean_size": 27.4, "mean_absolute_difference_in_changes_between_members_as_percent_of_their_mean_size": 12.3}, "LDA against r²SCAN+rVV10": {"on_each_member's_sign": {"agree": 3, "disagree": 0}, "on_each_pair's_order": {"agree": 3, "disagree": 0}, "mean_difference": -0.117, "mean_absolute_difference_as_percent_of_the_mean_size": 14.1, "mean_absolute_difference_in_changes_between_members_as_percent_of_their_mean_size": 3.7}, "one-shot HSE06 against r²SCAN+rVV10": {"on_each_member's_sign": {"agree": 3, "disagree": 0}, "on_each_pair's_order": {"agree": 3, "disagree": 0}, "mean_difference": -0.258, "mean_absolute_difference_as_percent_of_the_mean_size": 31.1, "mean_absolute_difference_in_changes_between_members_as_percent_of_their_mean_size": 15.7}}}, {"quantity": "the film's energy over the compound's usual crystal, against free HCl at 0 K, in meV per cation", "methods_and_checks": ["Single points, in VASP unless another code is named, on r²SCAN+rVV10 structures that the learned potential PET-MAD searched, at 0 K with static nuclei. One-shot HSE06 is HSE06's energy and levels on r²SCAN+rVV10's orbitals, without self-consistency. It hasn't been checked against measurements. A search with twice the effort, from another seed, found a lower form, by over 0.02 J/m², in 3 of 34 films with an ending or moved ions that keep their phase. The largest gain was 0.09 J/m², or 8% of their mean surface energy. The records give the forms so found, but a film with no such start may have missed as much."], "members": [{"member": "monoclinic (P2₁/c), (-111)", "r²SCAN+rVV10": 185.5, "r²SCAN": 142.8, "PBEsol": 130.3, "LDA": 152.4, "one-shot HSE06": 125.0}, {"member": "monoclinic (P2₁/c), (111)", "r²SCAN+rVV10": 313.3, "r²SCAN": 256.9, "PBEsol": 238.6, "LDA": 276.7, "one-shot HSE06": 229.4}, {"member": "polar orthorhombic (Pca2₁), (111)", "note": "Its faces have over 11 μC/cm² of uncancelled charge.", "r²SCAN+rVV10": 335.9, "r²SCAN": 297.2, "PBEsol": 280.7, "LDA": 303.3, "one-shot HSE06": 278.9}, {"member": "tetragonal (P4₂/nmc), (101)", "note": "The bare film that its change counts from is only metastable, 0.09 J/m² over one that has left the phase, in r²SCAN+rVV10.", "r²SCAN+rVV10": 342.7, "r²SCAN": 309.0, "PBEsol": 285.1, "LDA": 299.3, "one-shot HSE06": 293.5}], "agreement": {"margin": 3.0, "all methods": {"on_each_member's_sign": {"agree": 4, "disagree": 0}, "on_each_pair's_order": {"agree": 5, "disagree": 1}}, "r²SCAN against r²SCAN+rVV10": {"on_each_member's_sign": {"agree": 4, "disagree": 0}, "on_each_pair's_order": {"agree": 6, "disagree": 0}, "mean_difference": -42.9, "mean_absolute_difference_as_percent_of_the_mean_size": 14.6, "mean_absolute_difference_in_changes_between_members_as_percent_of_their_mean_size": 14.6}, "PBEsol against r²SCAN+rVV10": {"on_each_member's_sign": {"agree": 4, "disagree": 0}, "on_each_pair's_order": {"agree": 6, "disagree": 0}, "mean_difference": -60.7, "mean_absolute_difference_as_percent_of_the_mean_size": 20.6, "mean_absolute_difference_in_changes_between_members_as_percent_of_their_mean_size": 12.3}, "LDA against r²SCAN+rVV10": {"on_each_member's_sign": {"agree": 4, "disagree": 0}, "on_each_pair's_order": {"agree": 5, "disagree": 1}, "mean_difference": -36.4, "mean_absolute_difference_as_percent_of_the_mean_size": 12.4, "mean_absolute_difference_in_changes_between_members_as_percent_of_their_mean_size": 7.3}, "one-shot HSE06 against r²SCAN+rVV10": {"on_each_member's_sign": {"agree": 4, "disagree": 0}, "on_each_pair's_order": {"agree": 6, "disagree": 0}, "mean_difference": -62.6, "mean_absolute_difference_as_percent_of_the_mean_size": 21.3, "mean_absolute_difference_in_changes_between_members_as_percent_of_their_mean_size": 21.8}}}, {"quantity": "the film's gap, in eV", "methods_and_checks": ["Single points, in VASP unless another code is named, on r²SCAN+rVV10 structures that the learned potential PET-MAD searched, at 0 K with static nuclei. One-shot HSE06 is HSE06's energy and levels on r²SCAN+rVV10's orbitals, without self-consistency. The crystals' ionisation energies in HSE06, one-shot or self-consistent, against 9 from photoemission on oxides and GaN: 7% off on average (our mark is 10%), and 3 are too large in size; the changes between them are 71% off (mark 50%), and 24 of 27 go the right way. This missed our marks. A search with twice the effort, from another seed, found a lower form, by over 0.02 J/m², in 3 of 34 films with an ending or moved ions that keep their phase. The largest gain was 0.09 J/m², or 8% of their mean surface energy. The records give the forms so found, but a film with no such start may have missed as much. With hydrogen on the faces, the levels depend on which of several nearly tied arrangements is lowest. In 33 of our first 94 watered films with several forms, those within 0.1 eV of each other differed by over 0.5 eV in the vacuum's step, and by up to 1.9 eV, or 30% of an ionisation energy. One-shot gaps are wider than self-consistent ones by 10% in TiO2, 32% in CeO2, and within 5% of them in our other compounds that had both."], "members": [{"member": "monoclinic (P2₁/c), (-111)", "r²SCAN+rVV10": 4.5, "one-shot HSE06": 5.66}, {"member": "monoclinic (P2₁/c), (111)", "r²SCAN+rVV10": 4.41, "one-shot HSE06": 5.57}, {"member": "polar orthorhombic (Pca2₁), (111)", "note": "Its faces have over 11 μC/cm² of uncancelled charge.", "r²SCAN+rVV10": 2.61, "one-shot HSE06": 3.79}, {"member": "tetragonal (P4₂/nmc), (101)", "note": "The bare film that its change counts from is only metastable, 0.09 J/m² over one that has left the phase, in r²SCAN+rVV10.", "r²SCAN+rVV10": 4.78, "one-shot HSE06": 5.96}], "agreement": {"margin": 0.05, "one-shot HSE06 against r²SCAN+rVV10": {"on_each_member's_sign": {"agree": 4, "disagree": 0}, "on_each_pair's_order": {"agree": 6, "disagree": 0}, "mean_difference": 1.17, "mean_absolute_difference_as_percent_of_the_mean_size": 28.7, "mean_absolute_difference_in_changes_between_members_as_percent_of_their_mean_size": 1.2}}}, {"quantity": "the crystal's ionisation energy through the film's faces, as their mean, in eV", "methods_and_checks": ["Single points, in VASP unless another code is named, on r²SCAN+rVV10 structures that the learned potential PET-MAD searched, at 0 K with static nuclei. One-shot HSE06 is HSE06's energy and levels on r²SCAN+rVV10's orbitals, without self-consistency. The crystals' ionisation energies in HSE06, one-shot or self-consistent, against 9 from photoemission on oxides and GaN: 7% off on average (our mark is 10%), and 3 are too large in size; the changes between them are 71% off (mark 50%), and 24 of 27 go the right way. This missed our marks. A search with twice the effort, from another seed, found a lower form, by over 0.02 J/m², in 3 of 34 films with an ending or moved ions that keep their phase. The largest gain was 0.09 J/m², or 8% of their mean surface energy. The records give the forms so found, but a film with no such start may have missed as much. With hydrogen on the faces, the levels depend on which of several nearly tied arrangements is lowest. In 33 of our first 94 watered films with several forms, those within 0.1 eV of each other differed by over 0.5 eV in the vacuum's step, and by up to 1.9 eV, or 30% of an ionisation energy. One-shot gaps are wider than self-consistent ones by 10% in TiO2, 32% in CeO2, and within 5% of them in our other compounds that had both."], "members": [{"member": "monoclinic (P2₁/c), (-111)", "r²SCAN+rVV10": 7.39, "one-shot HSE06": 8.13}, {"member": "monoclinic (P2₁/c), (111)", "r²SCAN+rVV10": 8.13, "one-shot HSE06": 8.86}, {"member": "polar orthorhombic (Pca2₁), (111)", "note": "Its faces have over 11 μC/cm² of uncancelled charge."}, {"member": "tetragonal (P4₂/nmc), (101)", "note": "The bare film that its change counts from is only metastable, 0.09 J/m² over one that has left the phase, in r²SCAN+rVV10.", "r²SCAN+rVV10": 8.13, "one-shot HSE06": 8.84}], "agreement": {"margin": 0.05, "one-shot HSE06 against r²SCAN+rVV10": {"on_each_member's_sign": {"agree": 3, "disagree": 0}, "on_each_pair's_order": {"agree": 2, "disagree": 0, "too_close_to_tell": 1}, "mean_difference": 0.727, "mean_absolute_difference_as_percent_of_the_mean_size": 9.2, "mean_absolute_difference_in_changes_between_members_as_percent_of_their_mean_size": 4.1}}}, {"quantity": "the energy of the change from the bare film, against free HCl at 0 K, in eV for each (HCl taken up)", "methods_and_checks": ["Single points, in VASP unless another code is named, on r²SCAN+rVV10 structures that the learned potential PET-MAD searched, at 0 K with static nuclei. One-shot HSE06 is HSE06's energy and levels on r²SCAN+rVV10's orbitals, without self-consistency. It hasn't been checked against measurements. A search with twice the effort, from another seed, found a lower form, by over 0.02 J/m², in 3 of 34 films with an ending or moved ions that keep their phase. The largest gain was 0.09 J/m², or 8% of their mean surface energy. The records give the forms so found, but a film with no such start may have missed as much."], "members": [{"member": "monoclinic (P2₁/c), (-111)", "r²SCAN+rVV10": -2.236, "r²SCAN": -2.005, "PBEsol": -1.901, "LDA": -2.273, "one-shot HSE06": -1.823}, {"member": "monoclinic (P2₁/c), (111)", "r²SCAN+rVV10": -2.114, "r²SCAN": -1.941, "PBEsol": -1.864, "LDA": -2.219, "one-shot HSE06": -1.804}, {"member": "polar orthorhombic (Pca2₁), (111)", "note": "Its faces have over 11 μC/cm² of uncancelled charge.", "r²SCAN+rVV10": -2.032, "r²SCAN": -1.855, "PBEsol": -1.779, "LDA": -2.131, "one-shot HSE06": -1.733}, {"member": "tetragonal (P4₂/nmc), (101)", "note": "The bare film that its change counts from is only metastable, 0.09 J/m² over one that has left the phase, in r²SCAN+rVV10.", "r²SCAN+rVV10": -2.195, "r²SCAN": -2.056, "PBEsol": -1.962, "LDA": -2.275, "one-shot HSE06": -1.976}], "agreement": {"margin": 0.03, "all methods": {"on_each_member's_sign": {"agree": 4, "disagree": 0}, "on_each_pair's_order": {"agree": 4, "disagree": 1, "too_close_to_tell": 1}}, "r²SCAN against r²SCAN+rVV10": {"on_each_member's_sign": {"agree": 4, "disagree": 0}, "on_each_pair's_order": {"agree": 5, "disagree": 1}, "mean_difference": 0.18, "mean_absolute_difference_as_percent_of_the_mean_size": 8.4, "mean_absolute_difference_in_changes_between_members_as_percent_of_their_mean_size": 40.4}, "PBEsol against r²SCAN+rVV10": {"on_each_member's_sign": {"agree": 4, "disagree": 0}, "on_each_pair's_order": {"agree": 5, "disagree": 1}, "mean_difference": 0.268, "mean_absolute_difference_as_percent_of_the_mean_size": 12.5, "mean_absolute_difference_in_changes_between_members_as_percent_of_their_mean_size": 44.6}, "LDA against r²SCAN+rVV10": {"on_each_member's_sign": {"agree": 4, "disagree": 0}, "on_each_pair's_order": {"agree": 5, "disagree": 0, "too_close_to_tell": 1}, "mean_difference": -0.0802, "mean_absolute_difference_as_percent_of_the_mean_size": 3.7, "mean_absolute_difference_in_changes_between_members_as_percent_of_their_mean_size": 32.2}, "one-shot HSE06 against r²SCAN+rVV10": {"on_each_member's_sign": {"agree": 4, "disagree": 0}, "on_each_pair's_order": {"agree": 4, "disagree": 1, "too_close_to_tell": 1}, "mean_difference": 0.31, "mean_absolute_difference_as_percent_of_the_mean_size": 14.5, "mean_absolute_difference_in_changes_between_members_as_percent_of_their_mean_size": 85.6}}}, {"quantity": "the mean surface stress, in N/m", "methods_and_checks": ["Single points, in VASP unless another code is named, on r²SCAN+rVV10 structures that the learned potential PET-MAD searched, at 0 K with static nuclei. One-shot HSE06 is HSE06's energy and levels on r²SCAN+rVV10's orbitals, without self-consistency. It hasn't been checked against measurements. A search with twice the effort, from another seed, found a lower form, by over 0.02 J/m², in 3 of 34 films with an ending or moved ions that keep their phase. The largest gain was 0.09 J/m², or 8% of their mean surface energy. The records give the forms so found, but a film with no such start may have missed as much."], "members": [{"member": "monoclinic (P2₁/c), (-111)", "r²SCAN+rVV10": 2.55}, {"member": "monoclinic (P2₁/c), (111)", "r²SCAN+rVV10": 2.63}, {"member": "polar orthorhombic (Pca2₁), (111)", "note": "Its faces have over 11 μC/cm² of uncancelled charge."}, {"member": "tetragonal (P4₂/nmc), (101)", "note": "The bare film that its change counts from is only metastable, 0.09 J/m² over one that has left the phase, in r²SCAN+rVV10.", "r²SCAN+rVV10": 3.08}]}]}